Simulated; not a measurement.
{"series": "On HfF₄(-111), one Hf atom takes one H after another", "what_changes": "their number", "about": "These values are gathered from the members' own records, and the series may have further members that aren't given here. A pair of members is compared in the methods that have both. The methods disagree on it if two put it in opposite orders, each by more than any stated margin, and it's otherwise too close to tell if one is within that margin. Signs are counted likewise. A percentage is null where the mean size is within the margin. Agreement between methods doesn't show that they're right.", "quantities": [{"quantity": "the energy to take up the last ligand from its acid, in eV", "methods_and_checks": ["A model of a step in thermal atomic layer etching. Materials and reagents are varied systematically, so this pair needn't be a known or workable etch. Each value is the energy of its equation's right side less the left, so a large positive one is a very unfavourable step. What isn't in square brackets is a gas. Each gas is the one written molecule, though some would condense or form dimers, as those of Al and Ga do strongly. Plane-wave PAW DFT, with no zero-point terms. Learned potentials proposed the structures, r²SCAN+rVV10 converged them, and any other method is a single point on those. RPBE has no dispersion term, so can put a state that dispersion binds, as it does a large adsorbed molecule, far too high. This sort missed our check against the temperatures at which chlorosilanes and TiCl₄ begin to etch fluoride powders, which tests only an order. Over 17 cases, the energy of an atom's whole removal from one flat face in r²SCAN+rVV10 put 28 of 38 like pairs (74%) in the measured order, where the mark was 75% and chance gives 50%. Those cases rest on seven slabs, and no other ligand or sort of surface was tested. With two or more ligands on the atom, one search alone can miss a far lower form. "], "members": [{"member": "1", "note": "[surface] + H₂ → [Hf with 1 H] + HF. With 1 H, 1 H lies under the surface, and no way there was calculated. So that state's energy isn't that of binding on top. This slab ends otherwise than ZrF₄'s of the same face, with two terminal F on the site for one, so their difference isn't the element's.", "r²SCAN+rVV10": 2.12, "HSE06-D3(BJ)": 1.84, "rev-vdW-DF2": 1.94, "RPBE": 1.68, "ωB97M-V": 2.03}, {"member": "2", "note": "[Hf with 1 H] + H₂ → [Hf with 2 H] + HF. With 1 H, 1 H lies under the surface, and no way there was calculated. So that state's energy isn't that of binding on top. With 2 H, a form with a ligand on a neighbouring atom may lie lower. With 2 H, 1 H lies under the surface, and no way there was calculated. So that state's energy isn't that of binding on top. This slab ends otherwise than ZrF₄'s of the same face, with two terminal F on the site for one, so their difference isn't the element's.", "r²SCAN+rVV10": 2.16, "HSE06-D3(BJ)": 1.99, "rev-vdW-DF2": 2.09, "RPBE": 2.03, "ωB97M-V": 2.11}, {"member": "3", "note": "[Hf with 2 H] + H₂ → [Hf with 3 H] + HF. With 2 H, a form with a ligand on a neighbouring atom may lie lower. With 2 H, 1 H lies under the surface, and no way there was calculated. So that state's energy isn't that of binding on top. With 3 H, a form with a ligand on a neighbouring atom may lie lower. With 3 H, 1 H lies under the surface, and no way there was calculated. So that state's energy isn't that of binding on top. This slab ends otherwise than ZrF₄'s of the same face, with two terminal F on the site for one, so their difference isn't the element's.", "r²SCAN+rVV10": 2.08, "HSE06-D3(BJ)": 1.79, "rev-vdW-DF2": 1.92, "RPBE": 1.66, "ωB97M-V": 1.99}, {"member": "4", "note": "[Hf with 3 H] + H₂ → [Hf with 4 H] + HF. With 3 H, a form with a ligand on a neighbouring atom may lie lower. With 3 H, 1 H lies under the surface, and no way there was calculated. So that state's energy isn't that of binding on top. With 4 H, a form with a ligand on a neighbouring atom may lie lower. With 4 H, 2 H lie under the surface, and no way there was calculated. So that state's energy isn't that of binding on top. This slab ends otherwise than ZrF₄'s of the same face, with two terminal F on the site for one, so their difference isn't the element's.", "r²SCAN+rVV10": 2.09, "HSE06-D3(BJ)": 1.79, "rev-vdW-DF2": 1.91, "RPBE": 1.64, "ωB97M-V": 1.99}], "agreement": {"margin": 0.03, "all methods but RPBE": {"on_each_member's_sign": {"agree": 4, "disagree": 0}, "on_each_pair's_order": {"agree": 3, "disagree": 0, "too_close_to_tell": 3}}, "all methods": {"on_each_member's_sign": {"agree": 4, "disagree": 0}, "on_each_pair's_order": {"agree": 3, "disagree": 0, "too_close_to_tell": 3}}, "HSE06-D3(BJ) against r²SCAN+rVV10": {"on_each_member's_sign": {"agree": 4, "disagree": 0}, "on_each_pair's_order": {"agree": 4, "disagree": 0, "too_close_to_tell": 2}, "mean_difference": -0.26, "mean_absolute_difference_as_percent_of_the_mean_size": 12.3, "mean_absolute_difference_in_changes_between_members_as_percent_of_their_mean_size": 148.1}, "rev-vdW-DF2 against r²SCAN+rVV10": {"on_each_member's_sign": {"agree": 4, "disagree": 0}, "on_each_pair's_order": {"agree": 3, "disagree": 0, "too_close_to_tell": 3}, "mean_difference": -0.148, "mean_absolute_difference_as_percent_of_the_mean_size": 7.0, "mean_absolute_difference_in_changes_between_members_as_percent_of_their_mean_size": 129.6}, "ωB97M-V against r²SCAN+rVV10": {"on_each_member's_sign": {"agree": 4, "disagree": 0}, "on_each_pair's_order": {"agree": 4, "disagree": 0, "too_close_to_tell": 2}, "mean_difference": -0.0825, "mean_absolute_difference_as_percent_of_the_mean_size": 3.9, "mean_absolute_difference_in_changes_between_members_as_percent_of_their_mean_size": 55.6}, "RPBE against r²SCAN+rVV10": {"on_each_member's_sign": {"agree": 4, "disagree": 0}, "on_each_pair's_order": {"agree": 3, "disagree": 0, "too_close_to_tell": 3}, "mean_difference": -0.36, "mean_absolute_difference_as_percent_of_the_mean_size": 17.0, "mean_absolute_difference_in_changes_between_members_as_percent_of_their_mean_size": 363.0}}}, {"quantity": "the energy for the atom to leave with its ligands, in eV", "methods_and_checks": ["A model of a step in thermal atomic layer etching. Materials and reagents are varied systematically, so this pair needn't be a known or workable etch. Each value is the energy of its equation's right side less the left, so a large positive one is a very unfavourable step. What isn't in square brackets is a gas. Each gas is the one written molecule, though some would condense or form dimers, as those of Al and Ga do strongly. Plane-wave PAW DFT, with no zero-point terms. Learned potentials proposed the structures, r²SCAN+rVV10 converged them, and any other method is a single point on those. RPBE has no dispersion term, so can put a state that dispersion binds, as it does a large adsorbed molecule, far too high. This sort missed our check against the temperatures at which chlorosilanes and TiCl₄ begin to etch fluoride powders, which tests only an order. Over 17 cases, the energy of an atom's whole removal from one flat face in r²SCAN+rVV10 put 28 of 38 like pairs (74%) in the measured order, where the mark was 75% and chance gives 50%. Those cases rest on seven slabs, and no other ligand or sort of surface was tested. With two or more ligands on the atom, one search alone can miss a far lower form. "], "members": [{"member": "1", "note": "[Hf with 1 H] → [vacancy] + HfHF₃. With 1 H, 1 H lies under the surface, and no way there was calculated. So that state's energy isn't that of binding on top. This slab ends otherwise than ZrF₄'s of the same face, with two terminal F on the site for one, so their difference isn't the element's.", "r²SCAN+rVV10": 3.0, "HSE06-D3(BJ)": 2.91, "rev-vdW-DF2": 2.49, "RPBE": 1.46, "ωB97M-V": 2.92}, {"member": "2", "note": "[Hf with 2 H] → [vacancy] + HfH₂F₂. With 2 H, a form with a ligand on a neighbouring atom may lie lower. With 2 H, 1 H lies under the surface, and no way there was calculated. So that state's energy isn't that of binding on top. This slab ends otherwise than ZrF₄'s of the same face, with two terminal F on the site for one, so their difference isn't the element's.", "r²SCAN+rVV10": 3.18, "HSE06-D3(BJ)": 3.07, "rev-vdW-DF2": 2.7, "RPBE": 1.61, "ωB97M-V": 3.0}, {"member": "3", "note": "[Hf with 3 H] → [vacancy] + HfH₃F. With 3 H, a form with a ligand on a neighbouring atom may lie lower. With 3 H, 1 H lies under the surface, and no way there was calculated. So that state's energy isn't that of binding on top. This slab ends otherwise than ZrF₄'s of the same face, with two terminal F on the site for one, so their difference isn't the element's.", "r²SCAN+rVV10": 3.6, "HSE06-D3(BJ)": 3.57, "rev-vdW-DF2": 3.22, "RPBE": 2.26, "ωB97M-V": 3.36}, {"member": "4", "note": "[Hf with 4 H] → [vacancy] + HfH₄. With 4 H, a form with a ligand on a neighbouring atom may lie lower. With 4 H, 2 H lie under the surface, and no way there was calculated. So that state's energy isn't that of binding on top. This slab ends otherwise than ZrF₄'s of the same face, with two terminal F on the site for one, so their difference isn't the element's.", "r²SCAN+rVV10": 4.13, "HSE06-D3(BJ)": 4.2, "rev-vdW-DF2": 3.9, "RPBE": 3.07, "ωB97M-V": 3.85}], "agreement": {"margin": 0.03, "all methods but RPBE": {"on_each_member's_sign": {"agree": 4, "disagree": 0}, "on_each_pair's_order": {"agree": 6, "disagree": 0}}, "all methods": {"on_each_member's_sign": {"agree": 4, "disagree": 0}, "on_each_pair's_order": {"agree": 6, "disagree": 0}}, "HSE06-D3(BJ) against r²SCAN+rVV10": {"on_each_member's_sign": {"agree": 4, "disagree": 0}, "on_each_pair's_order": {"agree": 6, "disagree": 0}, "mean_difference": -0.04, "mean_absolute_difference_as_percent_of_the_mean_size": 2.2, "mean_absolute_difference_in_changes_between_members_as_percent_of_their_mean_size": 15.7}, "rev-vdW-DF2 against r²SCAN+rVV10": {"on_each_member's_sign": {"agree": 4, "disagree": 0}, "on_each_pair's_order": {"agree": 6, "disagree": 0}, "mean_difference": -0.4, "mean_absolute_difference_as_percent_of_the_mean_size": 11.5, "mean_absolute_difference_in_changes_between_members_as_percent_of_their_mean_size": 24.7}, "ωB97M-V against r²SCAN+rVV10": {"on_each_member's_sign": {"agree": 4, "disagree": 0}, "on_each_pair's_order": {"agree": 6, "disagree": 0}, "mean_difference": -0.195, "mean_absolute_difference_as_percent_of_the_mean_size": 5.6, "mean_absolute_difference_in_changes_between_members_as_percent_of_their_mean_size": 17.3}, "RPBE against r²SCAN+rVV10": {"on_each_member's_sign": {"agree": 4, "disagree": 0}, "on_each_pair's_order": {"agree": 6, "disagree": 0}, "mean_difference": -1.38, "mean_absolute_difference_as_percent_of_the_mean_size": 39.6, "mean_absolute_difference_in_changes_between_members_as_percent_of_their_mean_size": 45.4}}}, {"quantity": "the energy of the whole removal from this site, in eV", "methods_and_checks": ["A model of a step in thermal atomic layer etching. Materials and reagents are varied systematically, so this pair needn't be a known or workable etch. Each value is the energy of its equation's right side less the left, so a large positive one is a very unfavourable step. What isn't in square brackets is a gas. Each gas is the one written molecule, though some would condense or form dimers, as those of Al and Ga do strongly. Plane-wave PAW DFT, with no zero-point terms. Learned potentials proposed the structures, r²SCAN+rVV10 converged them, and any other method is a single point on those. RPBE has no dispersion term, so can put a state that dispersion binds, as it does a large adsorbed molecule, far too high. This sort missed our check against the temperatures at which chlorosilanes and TiCl₄ begin to etch fluoride powders, which tests only an order. Over 17 cases, the energy of an atom's whole removal from one flat face in r²SCAN+rVV10 put 28 of 38 like pairs (74%) in the measured order, where the mark was 75% and chance gives 50%. Those cases rest on seven slabs, and no other ligand or sort of surface was tested. With two or more ligands on the atom, one search alone can miss a far lower form. "], "members": [{"member": "1", "note": "[surface] + H₂ → [vacancy] + HfHF₃ + HF. This slab ends otherwise than ZrF₄'s of the same face, with two terminal F on the site for one, so their difference isn't the element's.", "r²SCAN+rVV10": 5.12, "HSE06-D3(BJ)": 4.75, "rev-vdW-DF2": 4.43, "RPBE": 3.15, "ωB97M-V": 4.95}, {"member": "2", "note": "[surface] + 2 H₂ → [vacancy] + HfH₂F₂ + 2 HF. This slab ends otherwise than ZrF₄'s of the same face, with two terminal F on the site for one, so their difference isn't the element's.", "r²SCAN+rVV10": 7.47, "HSE06-D3(BJ)": 6.9, "rev-vdW-DF2": 6.73, "RPBE": 5.33, "ωB97M-V": 7.14}, {"member": "3", "note": "[surface] + 3 H₂ → [vacancy] + HfH₃F + 3 HF. This slab ends otherwise than ZrF₄'s of the same face, with two terminal F on the site for one, so their difference isn't the element's.", "r²SCAN+rVV10": 9.95, "HSE06-D3(BJ)": 9.18, "rev-vdW-DF2": 9.17, "RPBE": 7.64, "ωB97M-V": 9.49}, {"member": "4", "note": "[surface] + 4 H₂ → [vacancy] + HfH₄ + 4 HF. This slab ends otherwise than ZrF₄'s of the same face, with two terminal F on the site for one, so their difference isn't the element's.", "r²SCAN+rVV10": 12.59, "HSE06-D3(BJ)": 11.6, "rev-vdW-DF2": 11.76, "RPBE": 10.1, "ωB97M-V": 11.96}], "agreement": {"margin": 0.03, "all methods but RPBE": {"on_each_member's_sign": {"agree": 4, "disagree": 0}, "on_each_pair's_order": {"agree": 6, "disagree": 0}}, "all methods": {"on_each_member's_sign": {"agree": 4, "disagree": 0}, "on_each_pair's_order": {"agree": 6, "disagree": 0}}, "HSE06-D3(BJ) against r²SCAN+rVV10": {"on_each_member's_sign": {"agree": 4, "disagree": 0}, "on_each_pair's_order": {"agree": 6, "disagree": 0}, "mean_difference": -0.675, "mean_absolute_difference_as_percent_of_the_mean_size": 7.7, "mean_absolute_difference_in_changes_between_members_as_percent_of_their_mean_size": 8.3}, "rev-vdW-DF2 against r²SCAN+rVV10": {"on_each_member's_sign": {"agree": 4, "disagree": 0}, "on_each_pair's_order": {"agree": 6, "disagree": 0}, "mean_difference": -0.76, "mean_absolute_difference_as_percent_of_the_mean_size": 8.7, "mean_absolute_difference_in_changes_between_members_as_percent_of_their_mean_size": 1.8}, "ωB97M-V against r²SCAN+rVV10": {"on_each_member's_sign": {"agree": 4, "disagree": 0}, "on_each_pair's_order": {"agree": 6, "disagree": 0}, "mean_difference": -0.397, "mean_absolute_difference_as_percent_of_the_mean_size": 4.5, "mean_absolute_difference_in_changes_between_members_as_percent_of_their_mean_size": 6.1}, "RPBE against r²SCAN+rVV10": {"on_each_member's_sign": {"agree": 4, "disagree": 0}, "on_each_pair's_order": {"agree": 6, "disagree": 0}, "mean_difference": -2.23, "mean_absolute_difference_as_percent_of_the_mean_size": 25.4, "mean_absolute_difference_in_changes_between_members_as_percent_of_their_mean_size": 7.0}}}, {"quantity": "the energy of the whole removal from the bulk crystal, in eV", "methods_and_checks": ["A model of a step in thermal atomic layer etching. Materials and reagents are varied systematically, so this pair needn't be a known or workable etch. Each value is the energy of its equation's right side less the left, so a large positive one is a very unfavourable step. What isn't in square brackets is a gas. Each gas is the one written molecule, though some would condense or form dimers, as those of Al and Ga do strongly. Plane-wave PAW DFT, with no zero-point terms. Learned potentials proposed the structures, r²SCAN+rVV10 converged them, and any other method is a single point on those. RPBE has no dispersion term, so can put a state that dispersion binds, as it does a large adsorbed molecule, far too high. This sort missed our check against the temperatures at which chlorosilanes and TiCl₄ begin to etch fluoride powders, which tests only an order. Over 17 cases, the energy of an atom's whole removal from one flat face in r²SCAN+rVV10 put 28 of 38 like pairs (74%) in the measured order, where the mark was 75% and chance gives 50%. Those cases rest on seven slabs, and no other ligand or sort of surface was tested. With two or more ligands on the atom, one search alone can miss a far lower form. "], "members": [{"member": "1", "note": "[Hf's share of the crystal] + H₂ → HfHF₃ + HF.", "r²SCAN+rVV10": 4.88, "HSE06-D3(BJ)": 4.34, "rev-vdW-DF2": 4.06, "RPBE": 2.47, "ωB97M-V": 4.77}, {"member": "2", "note": "[Hf's share of the crystal] + 2 H₂ → HfH₂F₂ + 2 HF.", "r²SCAN+rVV10": 7.23, "HSE06-D3(BJ)": 6.48, "rev-vdW-DF2": 6.35, "RPBE": 4.65, "ωB97M-V": 6.97}, {"member": "3", "note": "[Hf's share of the crystal] + 3 H₂ → HfH₃F + 3 HF.", "r²SCAN+rVV10": 9.72, "HSE06-D3(BJ)": 8.77, "rev-vdW-DF2": 8.8, "RPBE": 6.97, "ωB97M-V": 9.31}, {"member": "4", "note": "[Hf's share of the crystal] + 4 H₂ → HfH₄ + 4 HF.", "r²SCAN+rVV10": 12.35, "HSE06-D3(BJ)": 11.19, "rev-vdW-DF2": 11.39, "RPBE": 9.42, "ωB97M-V": 11.78}], "agreement": {"margin": 0.03, "all methods but RPBE": {"on_each_member's_sign": {"agree": 4, "disagree": 0}, "on_each_pair's_order": {"agree": 6, "disagree": 0}}, "all methods": {"on_each_member's_sign": {"agree": 4, "disagree": 0}, "on_each_pair's_order": {"agree": 6, "disagree": 0}}, "HSE06-D3(BJ) against r²SCAN+rVV10": {"on_each_member's_sign": {"agree": 4, "disagree": 0}, "on_each_pair's_order": {"agree": 6, "disagree": 0}, "mean_difference": -0.85, "mean_absolute_difference_as_percent_of_the_mean_size": 9.9, "mean_absolute_difference_in_changes_between_members_as_percent_of_their_mean_size": 8.3}, "rev-vdW-DF2 against r²SCAN+rVV10": {"on_each_member's_sign": {"agree": 4, "disagree": 0}, "on_each_pair's_order": {"agree": 6, "disagree": 0}, "mean_difference": -0.895, "mean_absolute_difference_as_percent_of_the_mean_size": 10.5, "mean_absolute_difference_in_changes_between_members_as_percent_of_their_mean_size": 1.8}, "ωB97M-V against r²SCAN+rVV10": {"on_each_member's_sign": {"agree": 4, "disagree": 0}, "on_each_pair's_order": {"agree": 6, "disagree": 0}, "mean_difference": -0.338, "mean_absolute_difference_as_percent_of_the_mean_size": 3.9, "mean_absolute_difference_in_changes_between_members_as_percent_of_their_mean_size": 6.1}, "RPBE against r²SCAN+rVV10": {"on_each_member's_sign": {"agree": 4, "disagree": 0}, "on_each_pair's_order": {"agree": 6, "disagree": 0}, "mean_difference": -2.67, "mean_absolute_difference_as_percent_of_the_mean_size": 31.2, "mean_absolute_difference_in_changes_between_members_as_percent_of_their_mean_size": 6.9}}}, {"quantity": "the energy to take up the last ligand from another reagent, in eV", "methods_and_checks": ["A model of a step in thermal atomic layer etching. Materials and reagents are varied systematically, so this pair needn't be a known or workable etch. Each value is the energy of its equation's right side less the left, so a large positive one is a very unfavourable step. What isn't in square brackets is a gas. Each gas is the one written molecule, though some would condense or form dimers, as those of Al and Ga do strongly. Plane-wave PAW DFT, with no zero-point terms. Learned potentials proposed the structures, r²SCAN+rVV10 converged them, and any other method is a single point on those. RPBE has no dispersion term, so can put a state that dispersion binds, as it does a large adsorbed molecule, far too high. This sort missed our check against the temperatures at which chlorosilanes and TiCl₄ begin to etch fluoride powders, which tests only an order. Over 17 cases, the energy of an atom's whole removal from one flat face in r²SCAN+rVV10 put 28 of 38 like pairs (74%) in the measured order, where the mark was 75% and chance gives 50%. Those cases rest on seven slabs, and no other ligand or sort of surface was tested. With two or more ligands on the atom, one search alone can miss a far lower form. "], "members": [{"member": "1", "note": "[surface] + SiH₄ → [Hf with 1 H] + SiH₃F. With 1 H, 1 H lies under the surface, and no way there was calculated. So that state's energy isn't that of binding on top. This slab ends otherwise than ZrF₄'s of the same face, with two terminal F on the site for one, so their difference isn't the element's.", "r²SCAN+rVV10": 0.96, "HSE06-D3(BJ)": 0.84, "rev-vdW-DF2": 0.84, "RPBE": 0.71, "ωB97M-V": 0.93}, {"member": "2", "note": "[Hf with 1 H] + SiH₄ → [Hf with 2 H] + SiH₃F. With 1 H, 1 H lies under the surface, and no way there was calculated. So that state's energy isn't that of binding on top. With 2 H, a form with a ligand on a neighbouring atom may lie lower. With 2 H, 1 H lies under the surface, and no way there was calculated. So that state's energy isn't that of binding on top. This slab ends otherwise than ZrF₄'s of the same face, with two terminal F on the site for one, so their difference isn't the element's.", "r²SCAN+rVV10": 1.01, "HSE06-D3(BJ)": 0.99, "rev-vdW-DF2": 0.99, "RPBE": 1.06, "ωB97M-V": 1.01}, {"member": "3", "note": "[Hf with 2 H] + SiH₄ → [Hf with 3 H] + SiH₃F. With 2 H, a form with a ligand on a neighbouring atom may lie lower. With 2 H, 1 H lies under the surface, and no way there was calculated. So that state's energy isn't that of binding on top. With 3 H, a form with a ligand on a neighbouring atom may lie lower. With 3 H, 1 H lies under the surface, and no way there was calculated. So that state's energy isn't that of binding on top. This slab ends otherwise than ZrF₄'s of the same face, with two terminal F on the site for one, so their difference isn't the element's.", "r²SCAN+rVV10": 0.92, "HSE06-D3(BJ)": 0.79, "rev-vdW-DF2": 0.82, "RPBE": 0.69, "ωB97M-V": 0.88}, {"member": "4", "note": "[Hf with 3 H] + SiH₄ → [Hf with 4 H] + SiH₃F. With 3 H, a form with a ligand on a neighbouring atom may lie lower. With 3 H, 1 H lies under the surface, and no way there was calculated. So that state's energy isn't that of binding on top. With 4 H, a form with a ligand on a neighbouring atom may lie lower. With 4 H, 2 H lie under the surface, and no way there was calculated. So that state's energy isn't that of binding on top. This slab ends otherwise than ZrF₄'s of the same face, with two terminal F on the site for one, so their difference isn't the element's.", "r²SCAN+rVV10": 0.94, "HSE06-D3(BJ)": 0.79, "rev-vdW-DF2": 0.81, "RPBE": 0.67, "ωB97M-V": 0.88}], "agreement": {"margin": 0.03, "all methods but RPBE": {"on_each_member's_sign": {"agree": 4, "disagree": 0}, "on_each_pair's_order": {"agree": 3, "disagree": 0, "too_close_to_tell": 3}}, "all methods": {"on_each_member's_sign": {"agree": 4, "disagree": 0}, "on_each_pair's_order": {"agree": 3, "disagree": 0, "too_close_to_tell": 3}}, "HSE06-D3(BJ) against r²SCAN+rVV10": {"on_each_member's_sign": {"agree": 4, "disagree": 0}, "on_each_pair's_order": {"agree": 4, "disagree": 0, "too_close_to_tell": 2}, "mean_difference": -0.105, "mean_absolute_difference_as_percent_of_the_mean_size": 11.0, "mean_absolute_difference_in_changes_between_members_as_percent_of_their_mean_size": 137.9}, "rev-vdW-DF2 against r²SCAN+rVV10": {"on_each_member's_sign": {"agree": 4, "disagree": 0}, "on_each_pair's_order": {"agree": 3, "disagree": 0, "too_close_to_tell": 3}, "mean_difference": -0.0925, "mean_absolute_difference_as_percent_of_the_mean_size": 9.7, "mean_absolute_difference_in_changes_between_members_as_percent_of_their_mean_size": 120.7}, "ωB97M-V against r²SCAN+rVV10": {"on_each_member's_sign": {"agree": 4, "disagree": 0}, "on_each_pair's_order": {"agree": 4, "disagree": 0, "too_close_to_tell": 2}, "mean_difference": -0.0325, "mean_absolute_difference_as_percent_of_the_mean_size": 3.4, "mean_absolute_difference_in_changes_between_members_as_percent_of_their_mean_size": 65.5}, "RPBE against r²SCAN+rVV10": {"on_each_member's_sign": {"agree": 4, "disagree": 0}, "on_each_pair's_order": {"agree": 3, "disagree": 0, "too_close_to_tell": 3}, "mean_difference": -0.175, "mean_absolute_difference_as_percent_of_the_mean_size": 20.9, "mean_absolute_difference_in_changes_between_members_as_percent_of_their_mean_size": 337.9}}}, {"quantity": "the energy of the whole removal from this site by that reagent, in eV", "methods_and_checks": ["A model of a step in thermal atomic layer etching. Materials and reagents are varied systematically, so this pair needn't be a known or workable etch. Each value is the energy of its equation's right side less the left, so a large positive one is a very unfavourable step. What isn't in square brackets is a gas. Each gas is the one written molecule, though some would condense or form dimers, as those of Al and Ga do strongly. Plane-wave PAW DFT, with no zero-point terms. Learned potentials proposed the structures, r²SCAN+rVV10 converged them, and any other method is a single point on those. RPBE has no dispersion term, so can put a state that dispersion binds, as it does a large adsorbed molecule, far too high. This sort missed our check against the temperatures at which chlorosilanes and TiCl₄ begin to etch fluoride powders, which tests only an order. Over 17 cases, the energy of an atom's whole removal from one flat face in r²SCAN+rVV10 put 28 of 38 like pairs (74%) in the measured order, where the mark was 75% and chance gives 50%. Those cases rest on seven slabs, and no other ligand or sort of surface was tested. With two or more ligands on the atom, one search alone can miss a far lower form. "], "members": [{"member": "1", "note": "[surface] + SiH₄ → [vacancy] + HfHF₃ + SiH₃F. This slab ends otherwise than ZrF₄'s of the same face, with two terminal F on the site for one, so their difference isn't the element's.", "r²SCAN+rVV10": 3.96, "HSE06-D3(BJ)": 3.75, "rev-vdW-DF2": 3.33, "RPBE": 2.17, "ωB97M-V": 3.85}, {"member": "2", "note": "[surface] + 2 SiH₄ → [vacancy] + HfH₂F₂ + 2 SiH₃F. This slab ends otherwise than ZrF₄'s of the same face, with two terminal F on the site for one, so their difference isn't the element's.", "r²SCAN+rVV10": 5.15, "HSE06-D3(BJ)": 4.9, "rev-vdW-DF2": 4.52, "RPBE": 3.38, "ωB97M-V": 4.94}, {"member": "3", "note": "[surface] + 3 SiH₄ → [vacancy] + HfH₃F + 3 SiH₃F. This slab ends otherwise than ZrF₄'s of the same face, with two terminal F on the site for one, so their difference isn't the element's.", "r²SCAN+rVV10": 6.48, "HSE06-D3(BJ)": 6.19, "rev-vdW-DF2": 5.87, "RPBE": 4.72, "ωB97M-V": 6.18}, {"member": "4", "note": "[surface] + 4 SiH₄ → [vacancy] + HfH₄ + 4 SiH₃F. This slab ends otherwise than ZrF₄'s of the same face, with two terminal F on the site for one, so their difference isn't the element's.", "r²SCAN+rVV10": 7.96, "HSE06-D3(BJ)": 7.61, "rev-vdW-DF2": 7.36, "RPBE": 6.2, "ωB97M-V": 7.55}], "agreement": {"margin": 0.03, "all methods but RPBE": {"on_each_member's_sign": {"agree": 4, "disagree": 0}, "on_each_pair's_order": {"agree": 6, "disagree": 0}}, "all methods": {"on_each_member's_sign": {"agree": 4, "disagree": 0}, "on_each_pair's_order": {"agree": 6, "disagree": 0}}, "HSE06-D3(BJ) against r²SCAN+rVV10": {"on_each_member's_sign": {"agree": 4, "disagree": 0}, "on_each_pair's_order": {"agree": 6, "disagree": 0}, "mean_difference": -0.275, "mean_absolute_difference_as_percent_of_the_mean_size": 4.7, "mean_absolute_difference_in_changes_between_members_as_percent_of_their_mean_size": 3.5}, "rev-vdW-DF2 against r²SCAN+rVV10": {"on_each_member's_sign": {"agree": 4, "disagree": 0}, "on_each_pair's_order": {"agree": 6, "disagree": 0}, "mean_difference": -0.618, "mean_absolute_difference_as_percent_of_the_mean_size": 10.5, "mean_absolute_difference_in_changes_between_members_as_percent_of_their_mean_size": 0.8}, "ωB97M-V against r²SCAN+rVV10": {"on_each_member's_sign": {"agree": 4, "disagree": 0}, "on_each_pair's_order": {"agree": 6, "disagree": 0}, "mean_difference": -0.258, "mean_absolute_difference_as_percent_of_the_mean_size": 4.4, "mean_absolute_difference_in_changes_between_members_as_percent_of_their_mean_size": 7.4}, "RPBE against r²SCAN+rVV10": {"on_each_member's_sign": {"agree": 4, "disagree": 0}, "on_each_pair's_order": {"agree": 6, "disagree": 0}, "mean_difference": -1.77, "mean_absolute_difference_as_percent_of_the_mean_size": 30.1, "mean_absolute_difference_in_changes_between_members_as_percent_of_their_mean_size": 0.8}}}]}